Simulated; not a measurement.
{"formula": "ZnAl2", "space_group": "P-3m1", "property": "Bader charges", "method": {"name": "r²SCAN, with Bader's analysis of the density", "program": "our DFT code", "known_error": "In our tests on over 100 crystals, our DFT code's and VASP's mean charges of an element differed by 0.01 e in the median, and by about 0.3 e at most, in perchlorates, where our DFT code's match a calculation with all the electrons."}, "notes": ["A Bader charge is not an oxidation state: in a salt it's usually smaller, and in an alloy it also counts how the atoms share the space.", "Our own script averages the atoms' charges, and gives any maximum of the density on a bond between two like atoms of a non-metal or metalloid to those atoms.", "Electrons between the atoms, as in an electride, count as an atom's unless the density has a maximum there."], "structure": {"cell": {"a": 2.815, "c": 6.787}, "sites": [["Zn", "1a", 0, 0, 0], ["Al", "2d", "1/3", "2/3", 0.3304]], "relaxed_in": "r²SCAN", "starting_structure": "a calculated one from the Materials Project"}, "values": {"mean_charges_e": {"Zn": -0.38, "Al": 0.19}, "mean_basin_volumes_Å3": {"Zn": 16.5, "Al": 15.0}}, "ground_state": {"method": "r²SCAN", "program": "our DFT code", "energy_above_hull_meV_per_atom": 26, "magnetic_order": "none"}, "run_times": {"this_property": ["Our DFT code, r²SCAN single point with Bader charges (3 atoms, 4,608 k-points): 9 s on 4 vCPUs (AMD EPYC)."]}}